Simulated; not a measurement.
{"property": "capture of carriers at a defect's level", "host": "α-quartz SiO₂", "formula": "SiO2", "space_group": "P3_221", "defect": "Al on a site of Si next to Al on a site of Si", "symbol": "Al_Si–Al_Si", "level": "(-1/-2)", "series": ["Capture at the levels of Al_Si–Al_Si in α-quartz SiO₂", "Capture at the (-1/-2) level of Al_Si in α-quartz SiO₂, alone and with a neighbouring defect"], "method": "Every value is calculated by DFT, and not measured, in our plane-wave PAW DFT code. Each is under its method's name: the screened hybrid HSE06; DD-r²SCAN, which is r²SCAN with a share of 1/ε∞ = 0.417 of unscreened exact exchange; the middle-range hybrid HISS; or plain r²SCAN, whose gap is too narrow. The cell has 144 sites, on r²SCAN's lattice, with one mean-value k-point and smooth cutoffs centred on 510 eV (HSE06 and HISS) and 540 eV (DD-r²SCAN and r²SCAN). Each charge's start came from a search of many sites, shapes and spins in r²SCAN and HSE06, on an earlier build, or from further HSE06 relaxations that bettered it. HSE06 relaxed those starts. To find two states that a downhill path joins, one charge's structure is then given the other charge and relaxed. Each method relaxed both states at those spins, and followed each along the line through the minima, with closed shells kept unpolarised. Lower electronic states were searched for at both minima's structures, and not at the other points. The points take a looser SCF tolerance than the default, which moved a test's energy by under 0.2 meV. Where the carrier leaves its orbital on the defect, the difference of the two curves is extended as a straight line. Levels have Kumagai and Oba's correction (Phys. Rev. B 89, 195205), and count from that method's own band edges. The ions beyond the cell are added, as a second vibration that a point charge displaces, to the relaxation energies, Huang–Rhys factors, light, barriers and cross-sections. Cross-sections follow Alkauskas, Yan and Van de Walle (Phys. Rev. B 90, 075202), on each method's anharmonic curves. All take HSE06's electron–phonon coupling with the bands within 26 meV of the edge, uncorrected for the cell's charge, and a point charge's Sommerfeld factor at HSE06's harmonic mean mass. That analysis is by our own code. There is no spin–orbit coupling, dispersion term, vibrational entropy or narrowing of the gap by vibrations.", "lab_check": {"result": "This kind missed most of the marks that were set before it was compared with measurements. Only its levels passed. The figures are HSE06's, mostly for Si, Ge and GaN, and no gate oxide or silicon nitride was checked.", "levels": "Passed in HSE06 and DD-r²SCAN, and missed in the other two. 55 of 57 were found, and missed by 0.13 eV on average (10% of the gap), and by up to 0.67. DD-r²SCAN's missed by 0.13, HISS's by 0.18 and r²SCAN's by 0.28. Differences within a host missed by 0.14 eV, which is 90% of their mean size, though those over 0.2 eV had the right sign in 93% of pairs. The only three in oxides (Ga₂O₃ and ZnO) were all about 0.4 eV too shallow (34 to 71% of their depth). HSE06's gaps of GaN and AlN are 8% too narrow, and the other hybrids' 5 to 16% too wide. Oxides' gaps may be further off.", "relaxation_energies": "Missed. 20 were too large by 0.17 eV on average (53% of the measured mean), as an offset and not a factor, and the other hybrids' were larger still. In GaN about 0.07 eV of that comes from how the measured ones are defined. Changes within a host were good to 28%, and those over 0.1 eV had the right sign in 96% of pairs. Ten phonon energies were 37% too low, largely as they leave out the ions beyond the cell.", "light": "Missed. All 16 energies were too low, by 0.45 eV on average (17%; DD-r²SCAN's missed by 12% and HISS's by 11%) and by up to 1.3 in ZnO, though changes over 0.2 eV within a host all had the right sign. Ten widths in GaN were within 11% on average, but their order was unreliable.", "cross_sections": "Missed badly. 30 of 44 got a value. The 16 that release under three times their relaxation energy were off by a median factor of 10, and by up to 10⁵. The other 14 were off by a median factor of about 6,000, and by up to 10¹⁰ or more, nearly all too low, as were all 7 at attractive centres.", "barriers": "Missed. The cross-sections' own had a value for only 11, which missed by 0.02 eV on average, or as much as their size. Of the 16 classical barriers on the curves, 8 were under 0.1 eV, and the rest were 0.12 to 2.3 eV. So a high barrier or a small cross-section here doesn't show that the real capture is slow."}, "known_error": "A random sample, of 69 levels of 25 defects, was repeated in HSE06 in a cell about twice as large, at one k-point. In gaps over 2 eV the levels moved by 0.3% of the gap on average, the relaxation energies by 1.5% of their mean and the barriers by 5% of theirs. In narrower gaps those were 1.3%, 7% and 27%, the last mostly in a few cases. Cross-sections typically moved under twofold, but at worst by over 10⁵ (in Ge). By the later, fuller set of those repeats, about one in nine distances between the minima, and one in seven Huang–Rhys factors, moved by 10% or more. Searching 26 crossings in all coordinates changed their barriers by about 20% of their mean, and lowered 5 by over 0.1 eV. In a small cell, VASP's HSE06 repeated 172 sums of the two relaxation energies to 0.3% of their mean in the wider gaps, and to 0.5% in the narrower. In one more it ended in another electronic state, and was 55% higher. A barrier that rests on an extended curve is rough. Searching 61 defects again, with three times the random moves, found a lower state at 7 of their 183 stable charges (4%).", "definitions": "Q is the mass-weighted distance along the straight line from the higher charge's minimum (x = 0) to the lower's (x = 1). A charge's relaxation energy is its energy at the other's structure above its own minimum. Its phonon energy is from the cell's curvature along Q about that minimum, and its Huang–Rhys factor counts the phonons in its relaxation. A barrier on the curves is the least classical energy at which the two states meet, with the carrier at its band's edge. Tunnelling or a crossing off the line can make a real activation energy far lower, and a repulsive centre's field adds to it. Marcus's is (released − λ)²/4λ, for the mean relaxation energy λ, where the two are within twofold. A capture is inverted if it releases more than the final charge's relaxation energy. Light's energies are vertical ones, between the level and that band's edge. They're given where they lie in the gap and both charges keep the carrier on the defect, and don't show that it glows. A width is at half height, for a Gaussian. It takes one vibration along the line for all those in the cell, and so is narrower than they would give wherever soft and stiff ones both take part. A cross-section is for direct capture by many phonons alone, into one final structure, and is the coefficient over √(3kT/m), with the density-of-states mass. It leaves out capture through excited or hydrogen-like states, other vibrations, Auger capture and light, so a real one can be far larger. The carrier is taken to be in its band, though many oxides trap holes by themselves. A host's atom between the sites, with an empty site beside it, has sometimes just swung aside by about 1 Å, with its bonds whole. A small v is a vacancy.", "notes_with_values_in_HSE06_unless_they_name_another_method": ["Some of these results are doubtful; see the notes after them."], "band_gap_eV": {"HSE06": 7.82, "DD-r²SCAN": 10.58, "HISS": 8.97, "r²SCAN": 6.61}, "level_above_valence_band_eV": {"HSE06": 3.39, "DD-r²SCAN": 5.31, "HISS": 4.13, "r²SCAN": 2.56}, "distance_between_the_minima_u½Å": {"HSE06": 2.3, "DD-r²SCAN": 2.29, "HISS": 2.3, "r²SCAN": 2.27}, "longest_move_of_an_atom_Å": {"HSE06": 0.18, "DD-r²SCAN": 0.18, "HISS": 0.18, "r²SCAN": 0.19}, "part_of_each_relaxation_energy_from_ions_beyond_the_cell_eV": 0.33, "states": [{"charge": -1, "net_spin_μB": 1, "structure_in_HSE06": "One Al lies on a 4-fold site of Si, with 4 O at 1.70 to 1.82 Å. One Al lies on a 4-fold site of Si, with 4 O at 1.70 to 1.81 Å. Those two atoms are 3.34 Å apart.", "relaxation_energy_eV": {"HSE06": 1.23, "DD-r²SCAN": 1.52, "HISS": 1.48, "r²SCAN": 0.9}, "phonon_energy_meV": {"HSE06": 38, "DD-r²SCAN": 41, "HISS": 40, "r²SCAN": 33}, "Huang_Rhys_factor": {"HSE06": 27.0, "DD-r²SCAN": 31.0, "HISS": 31.0, "r²SCAN": 20.0}}, {"charge": -2, "net_spin_μB": 0, "structure_in_HSE06": "One Al lies on a 4-fold site of Si, with 4 O at 1.69 to 1.75 Å. One Al lies on a 4-fold site of Si, with 4 O at 1.69 to 1.75 Å. Those two atoms are 3.07 Å apart.", "relaxation_energy_eV": {"HSE06": 1.48, "DD-r²SCAN": 1.63, "HISS": 1.61, "r²SCAN": 1.26}, "phonon_energy_meV": {"HSE06": 45, "DD-r²SCAN": 49, "HISS": 48, "r²SCAN": 40}, "Huang_Rhys_factor": {"HSE06": 28.0, "DD-r²SCAN": 29.0, "HISS": 29.0, "r²SCAN": 26.0}}], "electron_capture": {"reaction": "Al_Si–Al_Si(-1) + e⁻ → Al_Si–Al_Si(-2)", "centre": "repulsive", "energy_released_eV": {"HSE06": 4.43, "DD-r²SCAN": 5.27, "HISS": 4.85, "r²SCAN": 4.05}, "Marcus's_barrier_eV": {"HSE06": 1.74, "DD-r²SCAN": 2.17, "HISS": 1.77, "r²SCAN": 2.03}, "emitted_light_eV": {"HSE06": 2.95, "DD-r²SCAN": 3.64, "HISS": 3.23, "r²SCAN": 2.79}, "its_width_at_0_K_eV": {"HSE06": 0.71, "DD-r²SCAN": 0.74, "HISS": 0.73, "r²SCAN": 0.67}, "absorbed_light_that_frees_the_carrier_eV": {"HSE06": 5.67, "DD-r²SCAN": 6.78, "HISS": 6.32, "r²SCAN": 4.95}, "doubts_on_the_cross_section": "A point charge overstates the repulsion of so heavy or weakly screened a carrier.", "direct_multiphonon_cross_section_at_300_K_cm²": {"HSE06": "under 1e-24", "DD-r²SCAN": "under 1e-24", "HISS": "under 1e-24", "r²SCAN": "under 1e-24"}, "in_HSE06": {"coupling_eV_per_u½Å": 0.019, "coupling_taken_at": "Al_Si–Al_Si(-2)", "Sommerfeld_factor_at_300_K": 3.5e-05}}, "hole_capture": {"reaction": "Al_Si–Al_Si(-2) + h⁺ → Al_Si–Al_Si(-1)", "centre": "attractive", "energy_released_eV": {"HSE06": 3.39, "DD-r²SCAN": 5.31, "HISS": 4.13, "r²SCAN": 2.56}, "barrier_rests_on_an_extended_curve_in": "HSE06, DD-r²SCAN and HISS", "barrier_on_the_curves_eV": {"DD-r²SCAN": "over 2.5"}, "Marcus's_barrier_eV": {"HSE06": 0.76, "DD-r²SCAN": 2.22, "HISS": 1.08, "r²SCAN": 0.5}, "emitted_light_eV": {"HSE06": 2.16, "DD-r²SCAN": 3.8, "HISS": 2.65, "r²SCAN": 1.65}, "its_width_at_0_K_eV": {"HSE06": 0.61, "DD-r²SCAN": 0.71, "HISS": 0.7, "r²SCAN": 0.54}, "absorbed_light_that_frees_the_carrier_eV": {"HSE06": 4.87, "DD-r²SCAN": 6.94, "HISS": 5.74, "r²SCAN": 3.82}, "doubts_on_the_cross_section": "With the coupling at Al_Si–Al_Si(-2) instead, HSE06 gives 5.9e-23 cm². An attractive centre often captures much faster through its hydrogen-like states.", "direct_multiphonon_cross_section_at_300_K_cm²": {"HSE06": 6.1e-21, "DD-r²SCAN": "under 1e-24", "HISS": 1.5e-22, "r²SCAN": 1.3e-18}, "in_HSE06": {"coupling_eV_per_u½Å": 0.023, "coupling_taken_at": "Al_Si–Al_Si(-1)", "Sommerfeld_factor_at_300_K": 130.0, "coefficient_at_300_K_cm³_per_s": 3.5e-14, "cross_section_cm²": {"150 K": 5.9e-21, "450 K": 1.2e-20}, "its_activation_energy_near_300_K_eV": 0.02}}, "agreement_between_methods": {"the_level_lies": {"in the gap's lower half": "HSE06, HISS and r²SCAN", "in the gap's upper half": "DD-r²SCAN"}, "the_lower_barrier_on_the_curves_is": {"the electron's": "HSE06, DD-r²SCAN, HISS and r²SCAN"}, "the_electron's_capture_is": {"inverted": "HSE06, DD-r²SCAN, HISS and r²SCAN"}, "the_hole's_capture_is": {"inverted": "HSE06, DD-r²SCAN, HISS and r²SCAN"}, "range_of_λ_among_the_hybrids_as_percent_of_its_mean": 14}, "atoms_in_HSE06": {"orbital_that_takes_the_carrier": "By Löwdin's projections at x = 0.5 and one k-point, which can make like atoms differ, it has 77% on O7 (mostly p), 6% on O6 (mostly p) and 6% on O4 (mostly p), and 0% on the half of the atoms that is furthest from the defect.", "bonds_and_near_distances_that_change_most_Å_from_-1_to_-2": ["O7–Al1 1.821 → 1.689", "O7–Al2 1.813 → 1.687", "O4–Al2 1.704 → 1.752", "O2–Al1 1.703 → 1.749", "O1–Al1 1.700 → 1.743", "O5–Al2 1.706 → 1.749"], "columns": "atom | place at x = 0, in Å from the defect's middle | move to x = 1, in Å | moments at x = 0 and 1, in μB | Bader charges likewise", "nearest_atoms": ["Al1 | 1.35 0.24 -0.96 | -0.07 -0.08 0.11 | 0.02 0.00 | 2.58 2.58", "Al2 | -1.35 -0.24 0.96 | 0.17 0.01 0.00 | 0.02 0.00 | 2.58 2.58", "O1 | 0.63 1.68 -1.51 | 0.04 -0.02 0.01 | 0.00 0.00 | -1.68 -1.68", "O2 | 2.86 0.47 -0.22 | 0.07 -0.06 -0.13 | 0.01 0.00 | -1.67 -1.68", "O3 | -1.90 -1.73 1.56 | 0.01 0.03 -0.01 | 0.00 0.00 | -1.68 -1.68", "O4 | -1.11 0.93 2.18 | -0.16 0.03 0.07 | 0.04 0.00 | -1.65 -1.68", "O5 | -2.26 0.32 -0.37 | 0.04 0.01 0.05 | 0.01 0.00 | -1.67 -1.68", "O6 | 1.24 -1.03 -2.10 | 0.02 0.06 -0.08 | 0.04 0.00 | -1.65 -1.68", "O7 | 0.35 -0.51 0.37 | 0.08 0.06 0.11 | 0.83 0.00 | -0.95 -1.69"]}, "curves_in_HSE06": {"columns": "x | Q in u½Å | the cell's energy in eV above its own minimum, of Al_Si–Al_Si(-1) | of Al_Si–Al_Si(-2). Brackets mark a point that the curve leaves out, as one charge's electrons are changing their state there or before it, and a dash one that wasn't obtained.", "points": ["-1.28 | -2.95 | 1.396 | 5.171", "-0.83 | -1.91 | 0.592 | 3.481", "-0.39 | -0.90 | 0.135 | 2.121", "0.00 | 0.00 | 0.000 | 1.149", "0.25 | 0.58 | 0.057 | 0.667", "0.50 | 1.15 | 0.229 | 0.305", "0.75 | 1.73 | 0.514 | 0.079", "1.00 | 2.30 | 0.902 | 0.000", "1.34 | 3.07 | 1.540 | 0.152", "1.66 | 3.83 | (2.271) | 0.612", "1.99 | 4.59 | – | 1.410", "2.33 | 5.37 | – | 2.608"]}, "host_crystal": {"primitive_cell_Å": ["4.9192 0.0000 0.0000", "-2.4596 4.2602 0.0000", "0.0000 0.0000 5.4160"], "supercell_matrix": [[-2, 1, 0], [-2, -3, 0], [2, 1, 2]], "nearest_image_Å": 13, "means_over_directions_in_r²SCAN": {"optical_permittivity": 2.4, "static_permittivity": 4.5, "mean_longitudinal_optical_phonon_meV": 124}, "masses_of_one_band_and_valley_in_HSE06": {"electron": {"density_of_states": 0.49, "harmonic_mean": 0.49}, "hole": {"density_of_states": 4.2, "harmonic_mean": 3.0}}}, "notes_on_the_results": {"notes_with_values_in_HSE06_unless_they_name_another_method": ["In the search for starts this pair at -2 lay above its separated parts at every Fermi level, so there it isn't bound, and would last only while they can't move.", "A level that involves a strongly relaxed state can depend on the cell. "]}, "run_times": ["HSE06 relaxation and search for lower electronic states in our DFT code, 3 runs (144 atoms): 18 to 34 s each on one H100.", "HSE06 in our DFT code: both charges' relaxations, the points of both curves, and the searches for lower electronic states (144 atoms): 146 s on one H100.", "HSE06 relaxation of the perfect supercell, and band edges in the primitive cell, in our DFT code (144 atoms): 15 s on one H200.", "HSE06 electron–phonon couplings with the band edges in our DFT code (144 atoms): 114 s on one H100.", "DD-r²SCAN in our DFT code: both charges' relaxations, the points of both curves, and the searches for lower electronic states (144 atoms): 215 s on one H100.", "DD-r²SCAN relaxation of the perfect supercell, and band edges in the primitive cell, in our DFT code (144 atoms): 14 s on one H200.", "HISS in our DFT code: both charges' relaxations, the points of both curves, and the searches for lower electronic states (144 atoms): 183 s on one H100.", "HISS relaxation of the perfect supercell, and band edges in the primitive cell, in our DFT code (144 atoms): 24 s on one H200.", "r²SCAN in our DFT code: both charges' relaxations, the points of both curves, and the searches for lower electronic states (144 atoms): 598 s on 32 vCPUs (AMD EPYC 9755).", "r²SCAN relaxation of the perfect supercell, and band edges in the primitive cell, in our DFT code (144 atoms): 10 s on 32 vCPUs (AMD EPYC)."]}